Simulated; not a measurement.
{"formula": "Rb3MgPa3S8", "space_group": "R-3m", "property": "relaxed structure and formation energy", "method": {"name": "r²SCAN+rVV10", "program": "dft", "known_error": "On compounds of Pa to Cm in our tests, with or without rVV10, it missed over 50 measured formation enthalpies by 0.07 to 0.08 eV per atom and 147 volumes by 2.2% on average. Its competing phases and elements may have used any of our builds. Put on one zero, their energies agreed within 0.13 meV per atom in nine of ten, but about one magnetic run in fifty ended in another state."}, "notes": ["A learned potential took the relaxation's first steps, and DFT finished it. No distortion of lower symmetry was looked for, except any that an order of spins or orbitals brings, so the crystal may be unstable against one.", "The values with spin–orbit coupling rest on a further run, with no atom moved and the spins started along c. All the others leave it out. With Pa to Cm we haven't tested the coupling's effect on the formation energy against measurement, and it can differ much between functionals and between programs.", "The hull is built from a list of measured and predicted phases of these elements, in the same method. Most of those were relaxed by a learned potential and then loosely by DFT, which in a few left the potential's cell as it was.", "In our tests the cohesive energies of Th to Cm missed by up to 1 eV per atom.", "The states at the Fermi level are averaged over about 0.1 eV.", "A label such as S1 counts that element's sites, in the structure's order.", "The formation energy is relative to bcc Rb, hcp Mg, tetragonal Pa and orthorhombic S₈.", "Our list of phases has no other structure of this formula, so none was compared.", "Few compounds of Pa have been made, so a missing competing phase is likelier than usual.", "A partly filled 5f shell has several states in r²SCAN, and a calculation can end in one that is up to 0.1 eV per atom above the lowest, with another gap and another ranking of the magnetic orders.", "The moments on protactinium are the spins alone, without the orbital moment, which opposes the spin and is usually as large or larger. The real moments on protactinium, and their order, may be quite different, or they may vanish.", "Protactinium has no stable isotope, so this crystal is radioactive.", "r²SCAN puts the filled 5f levels of protactinium too high and the empty ones too low, which can close a gap, and then makes its magnetic order unreliable.", "r²SCAN+rVV10 can give a metal moments that are too large, or that the real one lacks, and can choose the wrong order."], "caution": "Some of these results are doubtful; see the notes after them.", "structure": {"cell": {"a": 7.986, "c": 23.318}, "sites": [["Rb", "9d", 0.5, 0, 0.5], ["Mg", "3a", 0, 0, 0], ["Pa", "9e", 0.5, 0, 0], ["S", "6c", 0, 0, 0.2676], ["S", "18h", 0.1636, 0.8364, 0.0628]], "relaxed_in": "r²SCAN+rVV10", "before_relaxation": {"source": "a calculated one from the Alexandria database", "space_group": "R-3m", "cell": {"a": 7.999, "c": 23.632}, "sites": [["Rb", "9d", 0.5, 0, 0.5], ["Mg", "3a", 0, 0, 0], ["Pa", "9e", 0.5, 0, 0], ["S", "6c", 0, 0, 0.268], ["S", "18h", 0.1643, 0.8357, 0.0617]]}}, "values": {"formation_energy_eV_per_atom": -1.737, "energy_above_hull_meV_per_atom": 68, "cohesive_energy_eV_per_atom": 5.04, "band_gap_eV": 0.0, "states_at_fermi_level_per_eV_per_atom": 0.5, "unenhanced_sommerfeld_coefficient_mJ_per_K2_per_mol_of_atoms": 1.18, "density_g_per_cm3": 4.76, "volume_Å3_per_atom": 28.62, "magnetic_order": "ferromagnetic", "kind_of_order_is_decided_in_this_method": false, "net_moment_μB_per_formula_unit": 4.0, "formation_energy_with_spin_orbit_eV_per_atom": -1.736, "band_gap_with_spin_orbit_eV": 0.0, "states_at_fermi_level_with_spin_orbit_per_eV_per_atom": 0.63, "dimensions_of_bonding": 3, "is_polar": false, "nearest_neighbours_Å": {"Mg–S": 2.7, "Pa–S": 2.75, "Rb–S": 3.3}, "neighbours": {"Rb": "6 S (2 at 3.30 and 4 at 3.33 Å)", "Mg": "6 S at 2.70 Å [MgS₆ octahedron, angles 87 to 93°]", "Pa": "6 S (4 at 2.75 and 2 at 2.77 Å) [PaS₆ octahedron, angles 85 to 95°]", "S1": "3 Pa at 2.77 Å and 3 Rb at 3.30 Å", "S2": "1 Mg at 2.70 Å, 2 Pa at 2.75 Å and 2 Rb at 3.33 Å"}, "shortest_distances_of_other_pairs_Å": {"Rb–Rb": 3.99, "Mg–Pa": 3.99, "Pa–Pa": 3.99}, "lowest_mixture_of_other_formulas": [{"formula": "Rb2PaS3", "space_group": "C2/m", "share_of_atoms": 0.4, "formation_energy_eV_per_atom": -1.767, "structure_is_from": "Alexandria"}, {"formula": "Rb2Pa2S5", "space_group": "Cmce", "share_of_atoms": 0.3, "formation_energy_eV_per_atom": -1.844, "structure_is_from": "Alexandria"}, {"formula": "Pa2S3", "space_group": "Pnma", "share_of_atoms": 0.167, "formation_energy_eV_per_atom": -1.912, "structure_is_by_analogy": true}, {"formula": "MgS", "space_group": "Fm-3m", "share_of_atoms": 0.133, "formation_energy_eV_per_atom": -1.699, "structure_is_from": "the Materials Project"}], "energy_above_that_mixture_meV_per_atom": 68}, "notes_on_the_results": {"notes": ["Through its 6 S, Mg shares edges with 6 Pa. Through its 6 S, Pa shares edges with 2 Mg and 4 Pa. That count leaves out Rb.", "The magnetic order is undecided, since the lowest states are too close to rank with confidence."]}, "run_times": {"relaxation_and_ground_state": ["The learned potential PET-MAD, first guess at the structure, which DFT may not use (15 atoms): 15 s on 4 vCPUs (AMD EPYC).", "r²SCAN+rVV10 single point, 2 runs (15 atoms): 19 s (108 k-points, light settings) and 30 s (25 k-points, spin-polarised) on 4 vCPUs (Intel Xeon).", "r²SCAN+rVV10 single point, 14 runs (spin-polarised): from 8 s (15 atoms, 108 k-points, light settings) to 4.5 min (60 atoms, 64 k-points, light settings) on 16 vCPUs, summing to 18 min.", "r²SCAN+rVV10 relaxation, 5 runs (spin-polarised): from 33 s (15 atoms, 108 k-points, 6 steps) to 2.8 min (60 atoms, 24 k-points, 8 steps) on 16 vCPUs (Intel Xeon), summing to 6.7 min.", "r²SCAN+rVV10 single point (30 atoms, 108 k-points, spin-polarised): 9.5 min on 16 vCPUs (Intel Xeon).", "r²SCAN+rVV10 relaxation (30 atoms, 108 k-points, spin-polarised, 6 steps): 18 min on 32 vCPUs (Intel Xeon).", "r²SCAN+rVV10 single point with band energies, 2 runs (15 atoms, 256 k-points, spin-polarised): 40 s (bands at 90 k-points) and 44 s (bands at 3 k-points) on 16 vCPUs.", "r²SCAN+rVV10 single point with density of states (15 atoms, 4×4×4 k-mesh, 8×8×8 k-mesh for the density of states, spin-polarised): 26 s on 16 vCPUs (Intel Xeon).", "r²SCAN+rVV10+SOC single point with density of states (15 atoms, 4×4×4 k-mesh, 8×8×8 k-mesh for the density of states): 91 s on 16 vCPUs (Intel Xeon).", "Together these used 20 vCPU-hours."]}}